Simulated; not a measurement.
{"material": "amorphous SiO₂/largely crystalline HfO₂ with an oxide layer of 75% Yb and 25% Be", "family": "dipole layers between amorphous silica and largely crystalline hafnia", "design": {"dopant": "Be", "codopant": "Yb", "share": 75}, "added_cations_1e14_per_cm2": {"Be": 1.81, "Yb": 5.44}, "method": "Learned potentials made this structure. NEP89 quenched the two films, and PET-MAD relaxed them, and then, with every mass set to 25 u, melted the middle of the stack at 5000 K, held it at 3200 K for 4.5 ps, cooled it to 1400 K in 9 ps and then to 100 K, and relaxed it. r²SCAN in VASP at 420 eV (PAW, Γ point, dipole correction) then relaxed it for up to 12 steps, towards 0.12 eV/Å. Atoms tagged 0 stayed where the potentials put them, and those tagged 2 moved as one body. A threshold shift is the vacuum step of a blank, which is the same stack with a layer of HfO₂, less this stack's. The learned potential is poor for open 4f shells, so it melted Lu in place of Yb, and only the DFT relaxation tells the two apart. There Yb is trivalent, with its 4f electrons held in the core, so their levels are left out of the gap. Our DFT code has no PAW file of Eu, Gd or Yb with 4f in the core, so VASP calculated these cells. The undoped ones are our DFT code's.", "check_against_measurements": "This method missed its check: for six elements, differences between mean shifts were 0.32 V off, where 0.25 was allowed and predicting no change gives 0.44. That supports a large change's direction, and not its size. The other quantities are unchecked. No measured shift was compared for Be. No measured shift was compared for Yb.", "limits": "There is no silicon channel, gate metal or fixed charge, and the layer was put at the interface by hand. The potentials have no explicit long-range electrostatics. PET-MAD's energies favour large dipoles more than r²SCAN's do, so it probably exaggerates differences between layers. The slab's free faces can set its gap. The melt's height is fixed by an assumed volume for each oxide, which the added thickness mostly repeats.", "note": "This is one small glass. Its step scatters from glass to glass by 0.6 to 1.2 V, depending on the layer, so only the mean of many is a prediction. A state's shares are of its weight inside VASP's PAW spheres, and another division would give other shares.", "zero_of_the_shifts": "The blank only adds HfO₂ to HfO₂, which should shift nothing, yet its vacuum step lies 0.26 ± 0.05 V from that of the stack with no layer, for an unknown cause. So the zero of these shifts is unsure by about that much, and those from the blank were mostly more negative than the measured ones.", "threshold_shift_of_all_cells_V": {"mean": -0.31, "standard_error": 0.082, "cells": 125, "mean_from_the_stack_with_no_layer": -0.051}, "r2SCAN": {"vacuum_step_hafnia_less_silica_eV": -1.595, "slab_gap_eV": 4.105, "highest_filled_state_shares": {"O": 0.94, "Si": 0.0, "Hf": 0.01, "Be": 0.0, "Yb": 0.05}, "lowest_empty_state_shares": {"O": 0.16, "Si": 0.0, "Hf": 0.83, "Be": 0.0, "Yb": 0.01}, "threshold_shift_V": -0.101, "largest_force_left_eV_per_angstrom": 0.206, "dopants": {"Be": {"effective_coordination_number": 2.93, "oxygen_bond_angstrom": 1.569, "share_of_its_oxygens_on_Si": 0.33, "share_of_its_oxygens_on_Hf": 0.5}, "Yb": {"effective_coordination_number": 4.77, "oxygen_bond_angstrom": 2.168, "share_of_its_oxygens_on_Si": 0.59, "share_of_its_oxygens_on_Hf": 0.44}}, "Si_O_Si_bridges": 41, "oxygens_on_one_Si": 14, "O_O_bonds": 0}, "structure_from_the_learned_potentials": {"cell_angstrom": [10.5, 10.5, 29.0], "elements": "O O O O O Si Si O O O O O O O Si O O Si O O O Si Si Si Si O O Si O O O Si O Si O O O O O O O Si O O O Si O Si O O Si Si O O Si O Si O O Si Si O O O Si O Si O O Si O Si O O O O Hf Hf O Hf Hf O O O O O O O O Hf O O Hf Hf O Hf O Hf Hf O O O Hf O Hf Hf O Hf O Hf O O O O Hf O Hf Hf O Hf O Hf O Hf O O O O O O O O O O O O O O O Hf Hf Hf O O O Be Yb O Yb Yb O O O Be O O O O O Yb Yb O Yb", "tags": "0001000011000001111000010111010011111001001001101011111011010011100111102112122122111112222121222111112112221121221212221112111222121122212121121111111111111111111", "positions_angstrom": [[8.595, 2.858, 5.347], [7.49, 2.323, 7.657], [4.572, 2.184, 7.941], [5.399, 1.646, 13.554], [8.938, 7.068, 8.598], [7.246, 3.088, 6.248], [4.482, 1.883, 6.352], [7.182, 4.684, 6.53], [1.78, 4.274, 14.969], [3.361, 0.764, 9.786], [0.291, 10.341, 8.011], [3.583, 8.041, 5.895], [9.866, 8.601, 6.305], [5.073, 6.066, 6.459], [10.054, 2.414, 5.949], [9.884, 4.728, 11.686], [5.216, 7.29, 14.173], [4.767, 1.56, 9.45], [5.021, 2.71, 10.493], [5.875, 2.416, 5.668], [7.478, 7.368, 6.497], [3.532, 6.531, 6.499], [8.811, 2.454, 8.579], [3.232, 5.752, 11.734], [6.568, 6.095, 7.033], [8.732, 3.785, 9.477], [1.856, 9.139, 10.451], [4.363, 1.074, 14.71], [2.935, 6.519, 8.019], [0.904, 2.15, 16.081], [10.207, 0.818, 5.611], [3.209, 9.513, 6.482], [3.787, 2.421, 15.485], [5.086, 5.636, 14.134], [0.571, 9.554, 12.765], [4.404, 8.993, 10.483], [9.012, 1.154, 9.499], [2.65, 5.409, 5.685], [6.499, 6.269, 8.654], [5.952, 0.366, 9.651], [4.184, 0.282, 6.107], [2.167, 3.931, 6.226], [0.93, 5.601, 9.67], [8.343, 9.506, 8.124], [10.048, 2.59, 7.559], [7.615, 6.922, 9.613], [7.686, 3.36, 11.864], [9.527, 10.202, 9.021], [7.818, 5.879, 10.812], [0.786, 3.398, 5.523], [3.138, 3.906, 15.804], [0.507, 8.859, 11.343], [9.818, 9.391, 10.367], [4.382, 5.056, 12.702], [0.545, 5.73, 11.255], [2.064, 4.099, 7.86], [3.128, 9.671, 9.652], [1.78, 5.209, 12.157], [1.741, 9.798, 5.887], [8.491, 4.374, 10.965], [8.673, 8.107, 7.329], [3.147, 9.31, 8.085], [0.205, 7.275, 11.528], [3.294, 7.289, 12.123], [5.978, 9.52, 10.57], [3.262, 2.797, 5.821], [2.335, 5.307, 8.931], [7.006, 8.337, 10.16], [6.094, 9.711, 12.199], [0.648, 3.099, 14.761], [5.403, 0.039, 15.435], [0.245, 10.005, 6.421], [3.974, 2.699, 23.587], [2.568, 2.76, 19.593], [4.188, 5.074, 15.354], [1.532, 2.698, 23.647], [8.926, 0.949, 19.525], [2.682, 4.448, 23.221], [9.182, 7.948, 21.633], [9.158, 8.308, 16.232], [0.093, 6.197, 22.123], [9.222, 9.703, 23.583], [5.103, 6.228, 19.934], [10.327, 6.22, 19.973], [7.682, 8.276, 17.797], [2.53, 9.671, 19.78], [0.276, 9.496, 16.115], [9.222, 2.702, 23.585], [6.78, 2.7, 23.64], [2.681, 0.948, 23.22], [6.462, 0.95, 21.822], [7.524, 3.101, 16.373], [7.928, 4.45, 23.214], [3.866, 4.375, 19.436], [1.532, 9.696, 23.646], [0.095, 2.7, 22.117], [9.184, 0.956, 21.629], [1.105, 2.516, 18.102], [3.652, 0.947, 19.507], [10.294, 9.65, 19.945], [6.492, 4.878, 13.943], [7.909, 6.043, 19.169], [2.681, 7.947, 23.223], [7.578, 0.81, 17.957], [1.095, 9.69, 18.209], [5.343, 6.2, 22.113], [6.457, 4.45, 21.823], [7.928, 7.949, 23.215], [5.077, 8.058, 18.029], [6.411, 2.556, 18.036], [3.934, 0.95, 21.635], [2.632, 6.02, 19.44], [6.781, 6.2, 23.638], [3.974, 9.702, 23.592], [8.913, 7.975, 19.568], [3.933, 7.954, 21.636], [3.588, 7.92, 19.465], [7.931, 0.95, 23.212], [1.21, 0.949, 21.831], [0.097, 9.698, 22.116], [9.573, 6.488, 15.832], [9.222, 4.433, 19.556], [10.341, 2.666, 19.989], [5.344, 2.7, 22.114], [7.739, 9.686, 19.887], [0.891, 2.16, 13.516], [10.297, 0.92, 18.123], [1.208, 4.45, 21.835], [1.534, 6.197, 23.653], [3.977, 6.2, 23.589], [10.46, 4.315, 17.982], [6.782, 9.701, 23.641], [5.048, 9.731, 19.994], [2.33, 0.821, 17.917], [9.179, 4.456, 21.63], [3.93, 4.454, 21.633], [9.222, 6.199, 23.594], [5.457, 4.466, 18.017], [1.21, 7.944, 21.834], [6.302, 9.777, 18.411], [5.343, 9.701, 22.117], [6.229, 6.379, 18.128], [7.549, 8.622, 14.949], [6.459, 7.951, 21.824], [7.858, 2.9, 19.379], [6.447, 7.576, 15.162], [4.184, 8.899, 12.958], [3.184, 0.083, 14.088], [5.729, 3.29, 12.307], [0.86, 0.285, 14.414], [9.578, 3.532, 14.908], [8.742, 0.955, 14.843], [2.747, 4.066, 17.394], [8.649, 2.312, 15.492], [5.08, 0.965, 18.044], [10.199, 7.963, 18.051], [3.427, 5.249, 10.181], [5.117, 2.691, 19.938], [6.647, 6.401, 16.16], [1.049, 6.227, 18.033], [8.113, 4.975, 15.36], [2.272, 8.028, 17.87], [7.056, 0.059, 14.097]]}, "structure_after_r2SCAN": {"cell_angstrom": [10.5, 10.5, 29.0], "elements": "O O O O O Si Si O O O O O O O Si O O Si O O O Si Si Si Si O O Si O O O Si O Si O O O O O O O Si O O O Si O Si O O Si Si O O Si O Si O O Si Si O O O Si O Si O O Si O Si O O O O Hf Hf O Hf Hf O O O O O O O O Hf O O Hf Hf O Hf O Hf Hf O O O Hf O Hf Hf O Hf O Hf O O O O Hf O Hf Hf O Hf O Hf O Hf O O O O O O O O O O O O O O O Hf Hf Hf O O O Be Yb O Yb Yb O O O Be O O O O O Yb Yb O Yb", "tags": "0001000011000001111000010111010011111001001001101011111011010011100111102112122122111112222121222111112112221121221212221112111222121122212121121111111111111111111", "positions_angstrom": [[8.595, 2.858, 5.347], [7.49, 2.323, 7.657], [4.572, 2.184, 7.941], [5.583, 1.629, 13.463], [8.938, 7.068, 8.598], [7.246, 3.088, 6.248], [4.482, 1.883, 6.352], [7.182, 4.684, 6.53], [2.061, 4.263, 14.816], [3.376, 0.744, 9.806], [0.291, 10.341, 8.011], [3.583, 8.041, 5.895], [9.866, 8.601, 6.305], [5.073, 6.066, 6.459], [10.054, 2.414, 5.949], [9.895, 4.719, 11.711], [5.399, 7.303, 14.074], [4.771, 1.542, 9.431], [5.042, 2.707, 10.45], [5.875, 2.416, 5.668], [7.478, 7.368, 6.497], [3.532, 6.531, 6.499], [8.811, 2.454, 8.579], [3.25, 5.781, 11.73], [6.568, 6.095, 7.033], [8.771, 3.804, 9.448], [1.865, 9.09, 10.413], [4.544, 1.036, 14.601], [2.935, 6.519, 8.019], [1.179, 2.112, 15.87], [10.207, 0.818, 5.611], [3.209, 9.513, 6.482], [4.052, 2.407, 15.406], [5.244, 5.665, 14.004], [0.604, 9.525, 12.72], [4.434, 8.986, 10.486], [9.003, 1.152, 9.499], [2.65, 5.409, 5.685], [6.499, 6.269, 8.654], [5.958, 0.349, 9.606], [4.184, 0.282, 6.107], [2.167, 3.931, 6.226], [0.925, 5.581, 9.672], [8.343, 9.506, 8.124], [10.048, 2.59, 7.559], [7.628, 6.898, 9.61], [7.752, 3.277, 11.809], [9.527, 10.202, 9.021], [7.826, 5.842, 10.808], [0.786, 3.398, 5.523], [3.4, 3.895, 15.674], [0.522, 8.829, 11.301], [9.818, 9.391, 10.365], [4.418, 5.069, 12.658], [0.556, 5.72, 11.257], [2.064, 4.099, 7.86], [3.146, 9.65, 9.655], [1.798, 5.234, 12.162], [1.741, 9.798, 5.887], [8.526, 4.346, 10.946], [8.673, 8.107, 7.329], [3.147, 9.31, 8.085], [0.186, 7.259, 11.509], [3.333, 7.307, 12.162], [6.011, 9.508, 10.53], [3.262, 2.797, 5.821], [2.335, 5.307, 8.931], [7.024, 8.314, 10.14], [6.19, 9.709, 12.148], [0.94, 3.093, 14.555], [5.578, -0.066, 15.242], [0.245, 10.005, 6.421], [4.289, 2.536, 23.288], [2.897, 2.604, 19.316], [4.446, 5.077, 15.279], [1.847, 2.535, 23.349], [9.213, 0.802, 19.241], [2.996, 4.285, 22.923], [9.496, 7.784, 21.334], [9.437, 8.186, 15.959], [0.408, 6.034, 21.824], [9.537, 9.54, 23.285], [5.441, 6.079, 19.66], [10.644, 6.056, 19.702], [7.994, 8.112, 17.549], [2.854, 9.521, 19.495], [0.559, 9.381, 15.907], [9.536, 2.539, 23.287], [7.095, 2.537, 23.342], [2.995, 0.784, 22.922], [6.776, 0.787, 21.524], [7.768, 3.012, 16.083], [8.242, 4.286, 22.916], [4.186, 4.234, 19.182], [1.847, 9.533, 23.348], [0.41, 2.536, 21.819], [9.499, 0.793, 21.331], [1.382, 2.364, 17.888], [3.954, 0.793, 19.227], [10.614, 9.45, 19.64], [6.621, 4.9, 13.681], [8.227, 5.874, 18.88], [2.996, 7.783, 22.925], [7.87, 0.673, 17.678], [1.399, 9.519, 17.926], [5.658, 6.037, 21.814], [6.772, 4.287, 21.525], [8.243, 7.786, 22.917], [5.401, 7.905, 17.768], [6.712, 2.417, 17.765], [4.248, 0.787, 21.337], [2.976, 5.901, 19.258], [7.096, 6.037, 23.34], [4.289, 9.539, 23.294], [9.248, 7.812, 19.266], [4.247, 7.791, 21.338], [3.92, 7.785, 19.198], [8.245, 0.787, 22.914], [1.524, 0.786, 21.533], [0.411, 9.534, 21.818], [9.744, 6.438, 15.329], [9.517, 4.288, 19.278], [10.65, 2.517, 19.714], [5.658, 2.536, 21.816], [8.064, 9.537, 19.59], [1.189, 2.168, 13.303], [10.596, 0.766, 17.874], [1.522, 4.287, 21.537], [1.849, 6.034, 23.355], [4.292, 6.037, 23.291], [10.747, 4.169, 17.727], [7.097, 9.537, 23.342], [5.366, 9.573, 19.712], [2.606, 0.676, 17.666], [9.494, 4.293, 21.332], [4.245, 4.291, 21.335], [9.537, 6.036, 23.296], [5.757, 4.318, 17.758], [1.524, 7.781, 21.536], [6.619, 9.625, 18.138], [5.658, 9.538, 21.819], [6.542, 6.22, 17.866], [7.75, 8.641, 14.805], [6.774, 7.788, 21.526], [8.182, 2.747, 19.077], [6.686, 7.56, 15.002], [4.3, 8.902, 12.957], [3.318, 0.11, 14.001], [5.781, 3.301, 12.236], [0.936, 0.317, 14.276], [9.867, 3.49, 14.719], [9.068, 0.9, 14.632], [2.986, 4.072, 17.249], [8.944, 2.272, 15.27], [5.391, 0.825, 17.796], [10.503, 7.733, 17.725], [3.43, 5.274, 10.179], [5.439, 2.552, 19.661], [6.935, 6.307, 15.9], [1.43, 6.026, 17.833], [8.336, 4.906, 14.953], [2.587, 7.863, 17.627], [7.275, 0.067, 13.938]]}, "run_times": ["melt and quench of 2 cells with the learned potential PET-MAD, 64 runs (163 atoms): 3,358 to 9,322 s each on 4 vCPUs (AMD EPYC).", "r²SCAN relaxation in VASP, 128 runs (163 atoms): 1,114 to 22,033 s each on 16 vCPUs (AMD EPYC, Intel Xeon).", "HSE06 single point in VASP, 4 runs (163 atoms): 1,211 to 2,397 s each on 16 vCPUs (AMD EPYC, Intel Xeon)."]}